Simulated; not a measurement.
{"formula": "C13H11Cl2NO4", "space_group": "P-1", "property": "effective masses", "method": {"name": "r²SCAN+rVV10 without spin–orbit coupling or phonons, as the bare bands' conductivity masses, averaged over each edge's carriers at 300 K", "program": "The DFT code and BoltzTraP2 26.3.1"}, "notes": ["A carrier's mass is the harmonic mean over directions.", "The distance to the next band is the least at one k-point, among the states within 0.1 eV of the edge.", "A density-of-states mass gives the effective density of states at 300 K, and can lie under the conductivity mass where a band isn't parabolic.", "Values are capped at 50 mₑ. A heavier mass is only rough, and the interpolation's noise can make it far too light.", "Coordinates of k are in the reciprocal axes of the conventional cell."], "caution": "The crystal's structure or ground state is in some doubt; see the notes after the results.", "structure": {"cell": {"a": 4.965, "b": 11.137, "c": 11.502, "alpha": 96.21, "beta": 92.48, "gamma": 91.08}, "sites": [["C", "2i", 0.0064, 0.1596, 0.2385], ["C", "2i", 0.0352, 0.285, 0.2833], ["C", "2i", 0.0463, 0.3316, 0.8651], ["C", "2i", 0.1684, 0.1107, 0.1543], ["C", "2i", 0.2041, 0.3185, 0.7578], ["C", "2i", 0.2575, 0.3624, 0.235], ["C", "2i", 0.2535, 0.8721, 0.3852], ["C", "2i", 0.2782, 0.3838, 0.5731], ["C", "2i", 0.3764, 0.186, 0.1007], ["C", "2i", 0.4038, 0.2342, 0.7398], ["C", "2i", 0.4131, 0.3073, 0.1468], ["C", "2i", 0.4622, 0.7783, 0.3645], ["C", "2i", 0.4707, 0.2985, 0.5505], ["H", "2i", 0.0017, 0.5451, 0.3131], ["H", "2i", 0.0322, 0.7564, 0.1165], ["H", "2i", 0.0987, 0.8434, 0.4415], ["H", "2i", 0.121, 0.6077, 0.1433], ["H", "2i", 0.1608, 0.8946, 0.3031], ["H", "2i", 0.1776, 0.3664, 0.9403], ["H", "2i", 0.2203, 0.4477, 0.5126], ["H", "2i", 0.2924, 0.9789, 0.0547], ["H", "2i", 0.3456, 0.9556, 0.4301], ["H", "2i", 0.426, 0.7064, 0.5309], ["H", "2i", 0.4507, 0.1777, 0.8087], ["O", "2i", 0.1033, 0.6656, 0.6409], ["O", "2i", 0.1543, 0.9961, 0.1137], ["O", "2i", 0.2806, 0.4699, 0.278], ["O", "2i", 0.4996, 0.1336, 0.0187], ["N", "2i", 0.1487, 0.3906, 0.6735], ["Cl", "2i", 0.2374, 0.9271, 0.7045], ["Cl", "2i", 0.3437, 0.6076, 0.9121]], "relaxed_in": "r²SCAN+rVV10", "starting_structure": "a measured one from the Crystallography Open Database"}, "values": {"electron_mass_mₑ": 28, "electron_masses_by_direction_mₑ": {"along a": 10, "at 20° from the normal to the ab plane": "over 50", "at 20° from b": "over 50"}, "electron_density_of_states_mass_mₑ": 11, "effective_density_of_conduction_states_at_300_K_per_cm3": 9.1e+20, "conduction_bottom_at": "zone-boundary point k = (0, 0.5, −0.5)", "distance_to_the_next_conduction_band_eV": 0.07, "hole_mass_mₑ": 18, "hole_masses_by_direction_mₑ": {"at 8° from the normal to the bc plane": 8.5, "at 7° from b": 22, "normal to the ab plane": "over 50"}, "hole_density_of_states_mass_mₑ": 11, "effective_density_of_valence_states_at_300_K_per_cm3": 8.8e+20, "valence_top_at": "zone-boundary point k = (0.5, 0, −0.5)", "distance_to_the_next_valence_band_eV": 0.07}, "ground_state": {"method": "r²SCAN+rVV10", "program": "dft", "energy_above_hull_meV_per_atom": 276, "magnetic_order": "none"}, "notes_on_the_results": {"notes": ["Electrons, whose edge lies at the zone-boundary point k = (0, 0.5, −0.5): 10.2 mₑ along a, 180 at 20° from the normal to the ab plane and 630 at 20° from b, with a harmonic mean of 28.4. Their density-of-states mass, with all bands and valleys, is 11.0 mₑ. At the edge's own wavevector, the next band lies 0.10 eV higher. Among the states within 0.1 eV of the edge, that vertical distance falls to about 0.07 eV.", "Holes, whose edge lies at the zone-boundary point k = (0.5, 0, −0.5): 8.48 mₑ at 8° from the normal to the bc plane, 21.7 at 7° from b and 1700 normal to the ab plane, with a harmonic mean of 18.2. Their density-of-states mass, with all bands and valleys, is 10.7 mₑ. At the edge's own wavevector, the next band lies 0.13 eV lower. Among the states within 0.1 eV of the edge, that vertical distance falls to about 0.07 eV.", "The remaining notes are on the crystal's structure and ground state.", "In our tests on crystals of molecules, so narrow a gap in r²SCAN+rVV10 was typically 25 to 40% narrower than HSE06's, which may itself be too narrow."], "on_the_method": {"known_error": "We have no test on crystals of molecules or on bands as narrow as its electrons' and holes', whose masses depend strongly on the functional, and whose real carriers often hop as small polarons."}}, "run_times": {"this_property": ["r²SCAN+rVV10 single point with band energies, 5 runs (62 atoms, 16 k-points): from 14 s (bands at 43 k-points) to 45 s (bands at 320 k-points) on 16 vCPUs, summing to 2.6 min.", "BoltzTraP2, band interpolation and Boltzmann transport (62 atoms, 4 bands, 82 irreducible k-points): 3 s on 4 vCPUs (AMD EPYC).", "Together these used 42 vCPU-minutes."]}}